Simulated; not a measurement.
{"formula": "C4H6AgN3", "space_group": "I-42d", "property": "surface energy and band edges", "of": {"face": "(1 1 0)", "termination": "H, with H at 0.74 Å, half a plane of C at 0.95 Å, H at 1.34 Å, N at 1.85 Å, C at 1.93 Å, H at 2.42 Å, CN at 2.97 Å, half a plane of C at 3.29 Å, NH at 3.63 Å, AgH at 4.06 Å and H at 5.26 Å beneath it as cut"}, "method": {"name": "r²SCAN+rVV10 on a slab, with HSE06 for the band edges that are marked so", "program": "dft", "known_error": "In our tests on ten faces, ionisation energies were on average 0.4 eV off in HSE06 and 0.8 in r²SCAN, and up to 1.1 and 1.7 too low (MgO), and seven faces' affinities 0.3 and 0.4 eV off on average, and up to 0.9 and 1.2; the surface energy is untested."}, "notes": ["The cut isn't flat, but goes round some atoms.", "The cut breaks 3.9 Ag–N (2.38 Å) bonds per nm², for the two new faces together.", "The slab is bare and stoichiometric. A learned potential (PET-OMat) chose its cut and starting positions, from which r²SCAN+rVV10 relaxed it, with its middle held. A reconstruction may have been missed.", "The remaining notes are on the crystal's structure and ground state.", "The gap in r²SCAN+rVV10 is typically 20 to 30% too narrow, by our tests."], "caution": "The crystal's structure or ground state is in some doubt; see the notes after the results.", "values": {"surface_energy_J_per_m2": 0.23, "ionisation_energy_eV": 5.66, "electron_affinity_eV": 2.53, "ionisation_energy_hse06_eV": 6.45, "electron_affinity_hse06_eV": 2.17, "gap_at_face_eV": 3.14, "tensile_surface_stress_averaged_over_directions_N_per_m": 0.1, "outer_atoms_move_out_from_slab_middle_A": {"H": 0.03}}, "structure": {"cell": {"a": 14.864, "c": 4.901}, "sites": [["Ag", "8d", 0.1836, 0.25, 0.125], ["C", "16e", 0.0027, 0.639, 0.5018], ["C", "16e", 0.0325, 0.7025, 0.2869], ["N", "8d", 0.0233, 0.25, 0.125], ["N", "16e", 0.1183, 0.7194, 0.2301], ["H", "16e", 0.0483, 0.17, 0.6186], ["H", "16e", 0.0278, 0.0789, 0.8372], ["H", "16e", 0.0597, 0.619, 0.6281]], "relaxed_in": "r²SCAN+rVV10", "starting_structure": "a measured one from the Crystallography Open Database", "slab": {"atoms": 168, "thickness_A": 31.5, "surface_cell": {"a": 4.9, "b": 10.79, "gamma": 76.9}}}, "ground_state": {"method": "r²SCAN+rVV10", "program": "dft", "energy_above_hull_meV_per_atom": 179, "magnetic_order": "none"}, "notes_on_the_results": {"notes": ["The remaining notes are on the crystal's structure and ground state.", "Its volume ends 7% smaller than in the measured structure from which it began.", "Learned potentials relaxed some other structures of this formula and put them higher, and DFT didn't calculate them, so one may still be lower."]}, "run_times": {"this_property": ["The learned potential PET-OMat, first guess at the structure, which DFT may not use (56 atoms): 11 s on 4 vCPUs (Intel Xeon).", "The learned potential PET-OMat, screening and relaxations of candidate slabs, 5 runs: from 11 s (at most 128 atoms) to 8.8 min (at most 200 atoms, 3 faces) on 16 vCPUs (AMD EPYC), summing to 28 min.", "r²SCAN+rVV10 relaxation in a fixed cell, 6 runs (cell with vacuum): from 48 s (112 atoms, 8 k-points, 11 steps) to 5.0 min (280 atoms, 4 k-points, 19 steps) on 16 vCPUs, summing to 13 min.", "r²SCAN+rVV10 single point, 12 runs: from 15 s (56 atoms, 24 k-points) to 5.1 min (280 atoms, 4 k-points, cell with vacuum) on 16 vCPUs, summing to 11 min.", "r²SCAN+rVV10 single point with band energies, 4 runs: from 12 s (56 atoms, 24 k-points, bands at 1 k-point) to 2.4 min (280 atoms, 4 k-points, bands at 14 k-points, cell with vacuum) on 16 vCPUs, summing to 5.3 min.", "HSE06 single point, 3 runs: from 26 s (56 atoms, 24 k-points) to 89 s (112 atoms, 6 k-points, cell with vacuum) on 16 vCPUs, summing to 3.2 min.", "Together these used 16 vCPU-hours.", "These runs were for 3 cuts of its faces together."]}}